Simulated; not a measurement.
{"formula": "MgCu5Zn7", "space_group": "Imm2", "property": "Bader charges", "method": {"name": "r²SCAN, with Bader's analysis of the density", "program": "our DFT code", "known_error": "In our tests on over 100 crystals, our DFT code's and VASP's mean charges of an element differed by 0.01 e in the median, and by about 0.3 e at most, in perchlorates, where our DFT code's match a calculation with all the electrons."}, "notes": ["Sites are numbered by element in the order of the structure's list, and are given only where an element's atoms differ by 0.05 e or more.", "A Bader charge is not an oxidation state: in a salt it's usually smaller, and in an alloy it also counts how the atoms share the space.", "Our own script averages the atoms' charges, and gives any maximum of the density on a bond between two like atoms of a non-metal or metalloid to those atoms.", "Electrons between the atoms, as in an electride, count as an atom's unless the density has a maximum there."], "structure": {"cell": {"a": 4.921, "b": 8.515, "c": 8.464}, "sites": [["Mg", "2a", 0, 0, 0], ["Cu", "2b", 0, 0.5, 0.2862], ["Cu", "8e", 0.2488, 0.25, 0.7598], ["Zn", "2a", 0, 0, 0.351], ["Zn", "2a", 0, 0, 0.6652], ["Zn", "2b", 0, 0.5, 0.7288], ["Zn", "4d", 0, 0.2944, 0.5066], ["Zn", "4d", 0, 0.3455, 0.0139]], "relaxed_in": "r²SCAN", "starting_structure": "a calculated one from the Alexandria database"}, "values": {"mean_charges_e": {"Mg": 1.61, "Cu": -0.3, "Zn": -0.01}, "charges_of_unlike_sites_e": {"Zn1": 0.02, "Zn2": 0.05, "Zn3": -0.08, "Zn4": -0.08, "Zn5": 0.04}, "mean_basin_volumes_Å3": {"Mg": 6.5, "Cu": 13.6, "Zn": 14.7}}, "ground_state": {"method": "r²SCAN", "program": "our DFT code", "energy_above_hull_meV_per_atom": 26, "magnetic_order": "none"}, "run_times": {"this_property": ["Our DFT code, r²SCAN single point with Bader charges (13 atoms, 500 k-points): 35 s on 16 vCPUs (AMD EPYC)."]}}